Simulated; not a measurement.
{"formula": "ZnGeN2", "space_group": "Pna2_1", "property": "an insulator's quasiparticle gap, with spin–orbit coupling", "method": {"name": "G₀W₀ with spin–orbit coupling, starting from the crystal as relaxed in r²SCAN", "program": "dft", "run_in": "G₀W₀ with spin–orbit coupling", "as_run": ["G₀W₀ from r²SCAN, by the DFT code, on the structure that r²SCAN relaxed in the DFT code, with the screening's full dependence on frequency and without phonons. Each band edge is then moved as spin–orbit coupling moves it in r²SCAN. G₀W₀'s gap includes the effect of the self-energy's off-diagonal terms."], "by_quantity": ["band gap, least direct gap: G₀W₀ from r²SCAN, plus r²SCAN's shift by spin–orbit coupling"], "in_general": "One step of many-body perturbation theory corrects the band edges, usually r²SCAN's. With elements beyond Ni, each then moves as spin–orbit coupling moves it in r²SCAN. Excitons and phonons are left out. On 23 heavy-atom crystals it missed measured gaps by 0.2 eV on average and 0.9 at worst, mostly too wide. Beyond those, CsF's was 0.8 too narrow. Those tests extrapolated the basis, where this calculation takes the DFT code's correction for it, and their errors needn't hold where compact d or f levels form a band edge. None of these tests had the self-energy's off-diagonal terms. The DFT code calculates the quasiparticle levels, and r²SCAN's with and without the coupling. Our own scripts extrapolate the first in k-points, apply the DFT code's correction for the incomplete basis and the effect of its off-diagonal terms, interpolate them onto the crystal's denser bands, and add the coupling's effect.", "caveats": ["No parameter was fitted to measurement, but r²SCAN is G₀W₀'s usual start here because it came nearest to measured gaps in tests, which may have included this crystal."]}, "caution": "Some of these results are doubtful; see the notes after them.", "structure": {"cell": {"a": 5.447, "b": 6.425, "c": 5.188}, "sites": [["Zn", "4a", 0.0837, 0.1246, 0], ["Ge", "4a", 0.0767, 0.6254, 0.0008], ["N", "4a", 0.0661, 0.61, 0.3595], ["N", "4a", 0.0979, 0.1403, 0.3929]], "relaxed_in": "r²SCAN", "starting_structure": "a measured one from the Crystallography Open Database"}, "values": {"band_gap_by_G₀W₀_plus_r²SCAN's_shift_by_spin–orbit_coupling_in_eV": 3.6, "least_direct_gap_by_G₀W₀_plus_r²SCAN's_shift_by_spin–orbit_coupling_in_eV": 3.6, "excess_of_the_least_direct_gap_over_the_band_gap_by_G₀W₀_plus_r²SCAN's_shift_by_spin–orbit_coupling_in_eV": 0}, "notes_on_the_results": {"notes": ["G₀W₀ from r²SCAN, by the DFT code, on the structure that r²SCAN relaxed in the DFT code, with the screening's full dependence on frequency and without phonons. Each band edge is then moved as spin–orbit coupling moves it in r²SCAN. G₀W₀'s gap includes the effect of the self-energy's off-diagonal terms.", "Band gap in G₀W₀, with spin–orbit coupling: 3.60 eV, direct, at Γ. Without the coupling the band gap is 3.60 eV. The steps and the error that follow are of that gap.", "In r²SCAN, G₀W₀'s two edge states lie 2.30 eV apart. With bare exact exchange in place of r²SCAN's exchange and correlation they would lie 10.6 eV apart, so screening and the bands' mixing together take back 7.0 eV. The quasiparticles' weights Z are 0.78 at the top and 0.82 at the bottom.", "Convergence: 32 k-points, with the screening and the empty bands cut off at 100 eV, give an unconverged 3.36 eV between the two states that form the edges once the basis is corrected, but before the bands mix. Extrapolating the mesh, from 16 and 32 points, changes that by +0.02 eV. The DFT code's own correction for the incomplete basis, taken from two further runs on that finer mesh, one without it and one with it and with the program's own choice of bands and screening cutoff, changes it by +0.28 eV. The self-energy's off-diagonal terms, which let the bands mix, are from one more run on that mesh, and change the gap by −0.06 eV. The numerical error is about ±0.25 eV, mostly from the basis. That error's share from the basis isn't measured for this crystal, but is taken as 40% of the correction, and at least 0.25 eV. That of the mixing isn't estimated, and is left out.", "Where r²SCAN mixes Zn's filled 3d levels into the valence top, the off-diagonal terms can undo part of that and raise the top, though no second code has checked by how much. The weights Z, the gaps between the same states and any remark on the bands' order are for the states before they mix. The compact d levels of Zn converge very slowly with the basis in GW, so where they form a band edge, the gap rests on the DFT code's correction for that basis, and may be off by a few tenths of an eV. But its accuracy isn't established for Zn, where the error may be larger.", "The self-energy's off-diagonal terms, which G₀W₀ usually leaves out, are included here. They change its band gap by −0.06 eV, and that figure may be off by an amount that isn't measured for this crystal."], "on_the_method": {"caveats": ["Where r²SCAN mixes Zn's filled 3d levels into the valence top, the off-diagonal terms can undo part of that and raise the top, though no second code has checked by how much. The weights Z, the gaps between the same states and any remark on the bands' order are for the states before they mix. The compact d levels of Zn converge very slowly with the basis in GW, so where they form a band edge, the gap rests on the DFT code's correction for that basis, and may be off by a few tenths of an eV. But its accuracy isn't established for Zn, where the error may be larger.", "The self-energy's off-diagonal terms, which G₀W₀ usually leaves out, are included here. They change its band gap by −0.06 eV, and that figure may be off by an amount that isn't measured for this crystal.", "The numerical error is about ±0.25 eV, mostly from the basis. That error's share from the basis isn't measured for this crystal, but is taken as 40% of the correction, and at least 0.25 eV. That of the mixing isn't estimated, and is left out."], "uncertainty_of_the_calculation": {"band gap": "0.25 eV"}}}, "run_times": {"this_calculation": ["G₀W₀@r²SCAN quasiparticle energies with their ground state (16 atoms, 16 k-points, 484 bands, 100 eV screening cutoff): 26 s on 4 vCPUs (AMD EPYC).", "G₀W₀@r²SCAN quasiparticle energies with their ground state (16 atoms, 32 k-points, 484 bands, 100 eV screening cutoff): 23 s on 16 vCPUs (AMD EPYC).", "G₀W₀@r²SCAN quasiparticle energies without the basis correction, with their ground state (16 atoms, 32 k-points, 484 bands, 100 eV screening cutoff): 54 s on 4 vCPUs (AMD EPYC).", "G₀W₀@r²SCAN quasiparticle energies with the basis correction, with their ground state (16 atoms, 32 k-points, 332 bands, 101 eV screening cutoff): 60 s on 4 vCPUs (AMD EPYC).", "G₀W₀@r²SCAN quasiparticle energies with the basis correction and off-diagonal terms, with their ground state (16 atoms, 32 k-points, 332 bands, 101 eV screening cutoff): 1.8 min on 4 vCPUs (Intel Xeon).", "r²SCAN single point with band energies (16 atoms, 54 k-points, bands at 7 k-points): 8 s on 4 vCPUs (AMD EPYC).", "r²SCAN+SOC single point with band energies (16 atoms, 54 k-points, with a search for the band edges over many further k-points): 18 s on 16 vCPUs (AMD EPYC).", "Together these used 28 vCPU-minutes."]}}